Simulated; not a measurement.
{"formula": "SrPb2USe6", "space_group": "R3", "property": "electric field gradients and quadrupole couplings", "method": {"name": "r²SCAN+rVV10", "program": "dft", "known_error": "In our tests on 74 crystals, 83 quadrupole couplings of various elements lay typically 10% from the measured ones, and within 25% four times in five, though small ones can be far off."}, "notes": ["The gradients are for atoms at rest. Vzz is the tensor's principal value of largest size. A coupling is the size of eQVzz/h, for the isotope's tabulated quadrupole moment Q (Stone, IAEA, INDC(NDS)-0833, 2021). A site's number counts its element's sites in the structure's order.", "Spin–orbit coupling is left out, which can move the gradients at and beside Pb and U. In our tests it moved some heavy elements' by next to nothing, and Bi's in Bi₂Se₃ by over half.", "We haven't compared a gradient at Pb1 and Pb2 with measurement, so the known error doesn't cover it.", "The remaining notes are on the crystal's structure and ground state.", "Without spin–orbit coupling, the gap in r²SCAN+rVV10 of a compound of Pb, Bi or Po can be far wider than the real one, as it is in PbTe and Bi₂Te₃.", "With spin–orbit coupling a gap in r²SCAN+rVV10 is usually too narrow, so it needn't be nearer the real one than the gap without."], "caution": "Some of these results are doubtful; see the notes after them.", "structure": {"cell": {"a": 7.49, "c": 19.357}, "sites": [["Sr", "3a", 0, 0, 0], ["Pb", "3a", 0, 0, 0.1992], ["Pb", "3a", 0, 0, 0.7105], ["U", "3a", 0, 0, 0.5096], ["Se", "9b", -0.0002, 0.716, 0.5964], ["Se", "9b", 0.0549, 0.3491, 0.1008]], "relaxed_in": "r²SCAN+rVV10", "starting_structure": "a calculated one from the Alexandria database"}, "values": {"sites": {"Sr": {"Vzz_1e21_V_per_m2": 1.95, "asymmetry": 0.0, "Vzz_axis": "along c", "isotope": "87Sr", "quadrupole_coupling_size_MHz": 14.3, "highest_NQR_line_MHz": 2.39}, "Pb1": {"Vzz_1e21_V_per_m2": -4.38, "asymmetry": 0.0}, "Pb2": {"Vzz_1e21_V_per_m2": 3.76, "asymmetry": 0.0}, "U": {"Vzz_1e21_V_per_m2": null}, "Se1": {"Vzz_1e21_V_per_m2": 9.77, "asymmetry": 0.59}, "Se2": {"Vzz_1e21_V_per_m2": -7.2, "asymmetry": 0.95}}}, "ground_state": {"method": "r²SCAN+rVV10", "program": "dft", "energy_above_hull_meV_per_atom": 131, "magnetic_order": "none"}, "notes_on_the_results": {"notes": ["In 10²¹ V/m², Vzz comes out as +0.21 (asymmetry 0.00) at U. That isn't given as a value, since the f shell may be partly filled, and this calculation can't be relied on for which of its orbitals are filled.", "Where the asymmetry is near 1, Vzz's sign and axis say little."]}, "run_times": {"this_property": ["r²SCAN+rVV10 single point with electric field gradients (10 atoms, 5×5×5 k-mesh): 58 s on 4 vCPUs (Intel Xeon)."]}}